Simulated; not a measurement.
{"material": "amorphous Al₆₇Si₂₅Sr₈ oxide", "family": "silicate glasses and oxynitrides", "design": {"base": "Al", "second": "Si", "second_percent": 25, "third": "Sr", "third_percent": 8, "fourth": null, "fourth_percent": 0, "nitrogen": 0}, "nominal_atomic_percent": {"Al": 25.92, "O": 61.32, "Si": 9.67, "Sr": 3.09}, "method": "The learned potential PET-MAD-S 1.6 cooled 6 melts of about 100 atoms (starting temperature 3800 to 4300 K) at 84 to 94 K/ps, with its pressure corrected to DFT's, to 45% of their starting temperature, and then to 300 K in a few ps. r²SCAN+rVV10 then relaxed each glass's atoms and volume at 0 K. Springs kept the hot anions from pairing. So fast a quench leaves more disorder than a real glass has, and the composition may really crystallise or unmix. VASP then calculated the cells in r²SCAN+rVV10 at one k-point, without spin. A cell counts as relaxed if no force is over 0.15 eV/Å. A learned potential proposes how the ions follow a strain or a field, and directions in which it slides are pinned. That can leave one cell's modulus a fifth too high. The moduli are Voigt's averages, an upper bound. Neighbours are counted within 1.32 times the cation's usual distance to its three nearest anions, and their means are over the cations. The mean bond length averages each kind of bond's median. The formation energy is from the elements' crystals and molecules, whose runs had their own cutoff and k-meshes, with no correction. The electrons' responses are plain r²SCAN's. The spectrum is of independent electrons on a finer mesh, with the empty bands raised by HSE06's shift. Tauc's line is fitted where α is 30,000 to 200,000 per cm, and no gap is given where it ends well below the cells' lowest transitions. The index is at 633 nm, from ε∞ in a finite field, with that spectrum's dispersion.", "check_against_measurements": {"summary": "Against measurements on dense films and bulk glasses of oxides and oxynitrides, this method's mean error, and its root-mean-square error in a change, were: density 1% low and 5% (45 cases); Young's modulus 18% low and 21% (29 cases); index 1% high and 3% (34 cases); dielectric constant κ 3% low and 37% (76 cases); Tauc gap 13% low and 23% (31 cases, and 1 with no value). Over amorphous materials of all sorts, they were 1% high and 2% for 50 bond lengths, and 1% high and 13% for 53 coordination numbers. No formation energy or thermal conductivity was compared.", "properties": {"density": {"bar": "met", "least_change_taken_as_resolved": "12%"}, "Young's modulus": {"bar": "missed, with an error in a change of 21% (23% among films), against a bar of 11% and 64% for predicting no change", "least_change_taken_as_resolved": "26%"}, "refractive index": {"bar": "missed, with an error in a change of 4.1% among films, against a bar of 3.5% and 19% for predicting no change", "least_change_taken_as_resolved": "7%"}, "dielectric constant κ": {"bar": "missed, with an error in a change of 37% (45% among films), against a bar of 15% and 90% for predicting no change", "least_change_taken_as_resolved": "57%"}, "Tauc gap": {"bar": "missed, with an error in a change of 23%, against a bar of 9% and 39% for predicting no change", "least_change_taken_as_resolved": "26%"}, "mean bond length": {"bar": "missed, with an error in a change of 2.7% among films, against a bar of 2% and 22% for predicting no change", "least_change_taken_as_resolved": "4%"}, "mean coordination number": {"bar": "missed, with an error in a change of 13% (15% among films), against a bar of 10% and 69% for predicting no change", "least_change_taken_as_resolved": "17%"}}}, "density_g_per_cm3": {"mean": 3.04, "standard_error": 0.028, "cells": 6}, "youngs_modulus_gpa": {"mean": 110.701, "standard_error": 3.727, "cells": 6}, "refractive_index": {"mean": 1.627, "standard_error": 0.008, "cells": 4}, "static_dielectric_constant": {"mean": 7.87, "standard_error": 0.401, "cells": 4}, "tauc_gap_ev": {"mean": 5.833, "standard_error": 0.096, "cells": 4}, "mean_coordination": {"mean": 4.571, "standard_error": 0.028, "cells": 6}, "mean_bond_length_angstrom": {"mean": 1.874, "standard_error": 0.007, "cells": 6}, "formation_energy_ev_per_atom": {"mean": -3.151, "standard_error": 0.006, "cells": 6}, "reuss_lower_bound_on_youngs_modulus_gpa": 101.9, "neighbours": {"Al": {"O": {"number": 4.423, "median_distance_angstrom": 1.797}}, "O": {"Al": {"number": 1.87, "median_distance_angstrom": 1.797}, "Si": {"number": 0.634, "median_distance_angstrom": 1.632}, "Sr": {"number": 0.382, "median_distance_angstrom": 2.651}}, "Si": {"O": {"number": 4.034, "median_distance_angstrom": 1.632}}, "Sr": {"O": {"number": 7.421, "median_distance_angstrom": 2.651}}}, "spectrum": {"note": "Near and below the gap it includes the defect states that so fast a quench leaves.", "photon_energy_ev": [4.8, 5.3, 5.8, 6.3, 6.8, 7.3, 7.8, 8.3, 8.8], "epsilon_2": [0.0, 0.003, 0.017, 0.069, 0.161, 0.312, 0.472, 0.688, 0.943]}, "notes_on_the_results": {"remarks": ["HSE06's highest filled and lowest empty levels at Γ, which may be a defect's, lie 5.19, 5.66, 5.21, 5.83 eV apart in the cells. It puts the six levels on each side of the gap 1.14 eV further apart, on average, than r²SCAN does.", "Tauc's line is fitted to the cells' mean r²SCAN spectrum of independent electrons, raised by that much, where α is 30,000 to 200,000 cm⁻¹. α first reaches 10,000 cm⁻¹ at 6.15 eV and 100,000 cm⁻¹ at 7.85 eV.", "The cells' own indices are 1.620, 1.613, 1.649, 1.627, and those cells' mean density is 3.055 g/cm³."]}, "run_times": ["melt and quench on the learned potential PET-MAD-S 1.6 (with VASP's single points, to correct its pressure), 6 runs (98 to 101 atoms): 5,536 to 7,536 s each on 4 vCPUs (AMD EPYC).", "r²SCAN+rVV10 relaxation in VASP, 6 runs (98 to 101 atoms): 300 to 922 s each on 16 vCPUs (AMD EPYC).", "r²SCAN response to a field in VASP, 4 runs (98 to 101 atoms): 834 to 2,127 s each on 16 vCPUs (AMD EPYC).", "r²SCAN+rVV10 force constants in VASP, 4 runs (98 to 101 atoms): 456 to 919 s each on 16 vCPUs (AMD EPYC, Intel Xeon).", "r²SCAN+rVV10 elastic constants in VASP, 6 runs (98 to 101 atoms): 805 to 1,808 s each on 16 vCPUs (AMD EPYC).", "HSE06 levels in VASP, 4 runs (98 to 101 atoms): 136 to 271 s each on 16 vCPUs (AMD EPYC).", "r²SCAN optical spectrum in VASP, 4 runs (98 to 101 atoms): 567 to 801 s each on 16 vCPUs (AMD EPYC)."]}